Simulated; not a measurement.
{"formula": "C2H4N6O4", "space_group": "P-1", "property": "refractive index and optical absorption", "method": {"name": "r²SCAN+rVV10 by independent particles, moved to HSE06's gap, without excitons, local fields, phonons or spin–orbit coupling", "program": "dft", "known_error": "In our tests on three crystals of molecules or rare-gas atoms the refractive index was 6 to 9% too high, partly because their relaxed cells are denser than the measured ones."}, "notes": ["Local fields, which are strong in a molecule or a molecular ion, would lower the index most along its bonds, and can halve the birefringence, though they hardly changed a carbonate's.", "The onsets rest on HSE06's gap, which is too narrow in such crystals, and leave out excitons, which lower a real edge and so take back much of that error, or reverse it. In our two tests, that gap lay 0.3 and 0.4 eV above the measured edge of absorption.", "The remaining notes are on the crystal's structure and ground state.", "In a crystal of molecules, the gap in r²SCAN+rVV10 was typically 35 to 45% narrower than by G₀W₀ in our tests."], "structure": {"cell": {"a": 9.012, "b": 9.263, "c": 9.543, "alpha": 61.87, "beta": 77.89, "gamma": 65.03}, "sites": [["C", "2i", 0.0228, 0.2428, 0.4304], ["C", "2i", 0.0628, 0.6609, 0.4822], ["C", "2i", 0.4494, 0.8358, -0.002], ["C", "2i", 0.4634, 0.3442, 0.9182], ["H", "2i", 0.0296, 0.7787, 1.0068], ["H", "2i", 0.0355, 0.2676, 0.1141], ["H", "2i", 0.1065, 0.3165, 0.9251], ["H", "2i", 0.1639, 0.104, 0.0599], ["H", "2i", 0.3655, 0.324, 0.5256], ["H", "2i", 0.4341, 0.7692, 0.4376], ["H", "2i", 0.4964, 0.1879, 0.4438], ["H", "2i", 0.4964, 0.3922, 0.3812], ["O", "2i", 0.0039, 0.1354, 0.7733], ["O", "2i", 0.1402, 0.5911, 0.2726], ["O", "2i", 0.1642, 0.9913, 0.3976], ["O", "2i", 0.2294, 0.4291, 0.0554], ["O", "2i", 0.2518, 0.0277, 0.5696], ["O", "2i", 0.3321, 0.6253, 0.8929], ["O", "2i", 0.3559, 0.1087, 0.7947], ["O", "2i", 0.4619, 0.1059, 0.2576], ["N", "2i", 0.0307, 0.6584, 0.718], ["N", "2i", 0.0655, 0.7088, 0.3164], ["N", "2i", 0.0688, 0.2266, 0.0242], ["N", "2i", 0.1434, 0.5062, 0.7226], ["N", "2i", 0.1544, 0.0752, 0.4699], ["N", "2i", 0.1665, 0.5058, 0.5808], ["N", "2i", 0.3334, 0.4743, 0.9606], ["N", "2i", 0.3474, 0.8916, 0.1017], ["N", "2i", 0.373, 0.7541, 0.2421], ["N", "2i", 0.4473, 0.9537, 0.834], ["N", "2i", 0.4807, 0.2825, 0.4779], ["N", "2i", 0.4859, 0.6092, 0.2321]], "relaxed_in": "r²SCAN+rVV10", "starting_structure": "a measured one from the Crystallography Open Database"}, "values": {"refractive_index_at_long_wavelengths": 1.78, "electronic_permittivity": 3.17, "refractive_index_at_589_nm": 1.84, "refractive_index_at_589_nm_by_polarisation": {"at 14° from a": 1.58, "nearly perpendicular to the ab plane": 1.92, "at 39° from b": 2.0}, "birefringence_at_long_wavelengths": 0.37, "birefringence_at_589_nm": 0.425, "abbe_number": 16, "onset_of_direct_absorption_at_1_per_μm_eV": 3.88, "onset_above_band_gap_eV": 0.02, "onset_of_direct_absorption_at_10_per_μm_eV": 3.9, "direct_absorption_at_589_nm_per_μm": 0, "efficiency_of_an_ideal_solar_cell_0.5_μm_thick_by_direct_absorption_percent": 0.1}, "ground_state": {"method": "r²SCAN+rVV10", "program": "dft", "energy_above_hull_meV_per_atom": 581, "magnetic_order": "none"}, "notes_on_the_results": {"notes": ["Every transition is moved up by 1.01 eV, which makes the least direct gap 3.88 eV, as in HSE06. That is also its band gap, to within 0.02 eV.", "The transition across r²SCAN+rVV10's least direct gap, at Γ, is weak: its Kane energy 2|p|²/m is 0.14 eV, as a mean over polarisations. The first transition at that point whose mean Kane energy is 1 eV or more lies 1.43 eV higher. But absorption is strong just above that gap, so the transition across the least direct gap doesn't describe the edge.", "Some polarisation reaches 1 per μm at 3.88 eV, and at 4.00 eV all of them do, a spread of 0.12 eV. The first polarisation lies at 38° from b and the last at 6° from a, 90° apart.", "Up to 11 eV, the mean ε₂, smoothed by 0.1 eV, has 6 peaks, of which the lowest in energy and the most prominent are 2.4 at 4.0 eV, 4.3 at 5.3 eV, 1.4 at 8.2 eV and 1.3 at 9.9 eV."]}, "run_times": {"this_property": ["HSE06 single point with band energies (64 atoms, 12 k-points, bands at 6 k-points): 34 s on 32 vCPUs (Intel Xeon).", "r²SCAN+rVV10 single point with independent-particle optics (64 atoms, 3×3×3 k-mesh, 286 bands, k·p interpolation between the k-points): 72 s on 16 vCPUs (Intel Xeon).", "r²SCAN+rVV10 single point with independent-particle optics (64 atoms, 3×3×3 k-mesh, 1 k-point for the optics, 90 empty bands): 46 s on 16 vCPUs (Intel Xeon).", "Together these used 50 vCPU-minutes."]}}